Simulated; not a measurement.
{"film": "amorphous In₂O₃", "defect": "an oxygen vacancy", "series": "Oxygen vacancies in amorphous In₂O₃, from site to site", "method": "Plane-wave PAW DFT in our DFT code, at the one k-point (¼, ¼, ¼) and at the film's own fixed lattice. r²SCAN found the structures, with the middle of a smooth cutoff at 330 eV in the searches and then at 540 eV. HSE06, DD-PBE0 and HISS are single points at those structures, at 510 eV. DD-PBE0 has 1/ε∞ = 0.243 of exact exchange, by the film's calculated ε∞, and HISS is a double range-separated hybrid. An even number of electrons was relaxed without spin, and then tested for a lower magnetic state in r²SCAN, but in the hybrids only at saddles with a narrow gap. \"HSE06, relaxed\" is no single point, but has each structure converged again in HSE06. At each charge DFT relaxed starting structures about the site, and for a full shell that stayed there a learned potential proposed more. The lowest form at the site was taken, which needn't be the lowest in the cell. Where hops were searched, it then settled, step by step, into any lower minimum that it reaches with its electrons kept, either over less than 0.2 eV or, if that minimum is no hop away, by a way no higher than its lowest hop. Values are for the settled form unless they say otherwise. A vacancy lies at that O site of the perfect film which is left over when all O are matched to those by the least movement, so it can move while trapped electrons stay on some of the same metals. An ionised one often settles at another site, and its main level then includes that move. Annealing, which wasn't done, would let an ionised one find lower sites and the glass close up further about it, and so raise its levels. A formation energy has the Fermi level at the conduction edge, counts O from ½O₂ and H from ½H₂ at rest, and has Kumagai and Oba's correction for a charge's images. A level (q/q′) is the Fermi level at which those charges tie. Levels are counted from the same method's conduction edge in the perfect cell, with its atoms at rest, so a negative one is in the gap and a positive one in the band. That edge is at Γ, from a 2×2×2 mesh. Electrons that spread over more than a quarter of the atoms are the band's, and give no value. Atoms' shares and charges, lengths and harmonic wavenumbers are r²SCAN's. A free energy adds the ideal gas and three modes for each atom that comes or goes, and no other change in the film's vibrations or edges. To see whether the glass itself had relaxed, each full shell's form was undone, with any missing O put back in the best of up to 25 holes. A form one hop away wasn't, and may include such a gain. It's the end of one of the lowest few hops, and others may end lower. In, Ga and Zn count as bonded to O within 2.65, 2.35 and 2.5 Å, and to H within 2.45, 2.2 and 2.25. A bond to O is broken or made if it passes that by 0.15 Å on both sides. Coordinates are in Å from the O, the vacant site, the H or the middle of two H.", "film's_making": "The film is modelled by 7 cubic, periodic and stoichiometric cells of 180 atoms, with no surface and no hydrogen of their own. A learned potential cooled each from a melt, at 30 K/ps from 1,900 to 700 K, at no pressure. Most compositions were cooled more slowly, but those like this one then tend to crystallise. 5 more of this film's cells were dropped for beginning to crystallise. r²SCAN relaxed the cells to zero pressure, though a cube keeps a shear stress of about 1 GPa, and aged them: it put a vacancy (neutral, and +2) or a proton at each O, or a hydride beside each metal atom, relaxed, undid that and relaxed again, and kept any form that was over 0.04 eV lower with no O–O or metal–metal bond. A wider search can still find lower ones. A sputtered or ALD film isn't made so, and its structure may differ.", "known_errors": "At 34 sites r²SCAN's search was repeated with twice the effort and another seed. Of their 60 forms, 49 kept their energy within 0.05 eV. Seven came out lower, by up to 0.4 eV (about 30% of r²SCAN's gap), and four higher, by up to 0.75. Forms in five compositions were relaxed again in cells eight times as large, in r²SCAN at the lower cutoff and with no new search. Some bare vacancies then gave their electrons to the band, and fell by 0.4 to 1.5 eV (30% of r²SCAN's gap or more), so the small cell can hold forms that a film wouldn't. They were all three neutral ones whose filled level lay within 0.3 eV of the conduction edge, three of 13 from there to 0.7, and seven of nine at +1 within 0.6, but none of 13 deeper forms. With electrons kept at the defect, 39 levels moved by 0.05 eV (root mean square; 4% of that gap), and 81 formation energies by 0.06, but 20 others, in which more than five atoms move over 0.5 Å, by 0.18 (15%). At the same structures, 16 r²SCAN levels differed in VASP by 0.04 eV, and 40 formation energies by 0.07 (root mean squares; 3 and 5% of the gap). From each method's conduction edge, 29 levels lay on average 0.57 eV higher in r²SCAN than in the RPA with G₀W₀'s edge, and 0.40 higher in HSE06 (19 and 14% of G₀W₀'s gap). DD-PBE0's and HISS's differed from the RPA's by 2 and 5% of it (root mean squares), though their gaps are 17% wider. Where the ionised vacancy barely stays at its site, how far it settles depends on the search. ", "lab_check": "We found no measured thermodynamic level or formation energy of this defect in an amorphous film, so those and their trends with composition are unchecked. In crystalline ZnO, each method makes the vacancy deep, with no stable +1 charge, as is observed. Its filled level's depth there was 32% (1.0 eV) less than its absorption peak's energy in HSE06, which misses our bar of 0.8 eV, and 9 to 11% less in DD-PBE0 and HISS. With no bar set, 53 neutral vacancies' filled levels in amorphous InGaZnO₄ were compared with the mean optical depths of states in two sorts of transistor, which were put down to vacancies only by comparison with DFT. On average HSE06's were 17 and 31% too shallow, DD-PBE0's 36 and 13% too deep, and HISS's within 15%. HSE06's gap of amorphous InGaZnO₄ is 21% under measured ones, and DD-PBE0's and HISS's are 8 to 9% over.", "cell": {"atoms": "In72 O108", "side_Å": 13.44, "film's_density_g/cm³": 6.77}, "site": "cell 4, site 116 (In4), an O that was chosen at random, apart from its cell's others", "that_O_in_the_perfect_film": {"its_metals_(and_how_many_O_each_has)": "In at 2.15 Å (5 O), In at 2.17 Å (6 O), In at 2.20 Å (5 O), In at 2.33 Å (6 O)", "Bader_charge_e": -1.29, "electron's_potential_energy_over_the_mean_at_O_eV": -0.35, "atoms_within_3.5_Å_xyz": "O 0.00 0.00 0.00; In -0.29 -0.38 -2.09; In -1.74 0.38 1.24; In 2.00 -0.76 0.53; In 0.77 2.15 0.42; O 2.48 1.21 -0.12; O -2.78 1.26 -0.33; O -0.72 2.34 1.86; O 0.40 -3.06 -0.21; O 1.40 0.97 2.63; O -2.63 -1.63 0.71; O -0.24 2.93 -1.26; O 1.46 -2.00 2.24; O 0.83 0.94 -3.21"}, "cell's_gap_eV": {"r²SCAN": 0.99, "HSE06": 1.93, "DD-PBE0": 2.55, "HISS": 2.83, "HSE06, relaxed": 2.04}, "calculated_static_permittivity_in_the_correction": 15.9, "charges": [{"charge": "+2", "starting_structures": "29, of which 8 went to another place or bonding", "film's_change": {"furthest_move": "O by 1.80 Å", "move_over_0.5_Å": "20 O and 8 In", "bonds_broken": "16 In–O", "bonds_made": "13 In–O"}, "atoms_within_3.5_Å_xyz": "O 0.39 -0.63 1.71; In -1.46 -0.08 -1.56; In 1.92 -0.97 0.28; In -1.53 0.44 1.64; O 0.33 0.57 -2.32; O 2.33 1.07 -0.12; O -2.37 1.20 -0.21; In 1.09 2.35 0.89; O -2.36 -1.48 0.48; O 0.57 -2.90 -0.16; O -0.04 2.98 -0.84; O -0.62 2.38 2.10; O 2.62 -1.62 -1.58", "formation_energy_eV": {"r²SCAN": 2.98, "HSE06": 2.67, "DD-PBE0": 3.25, "HISS": 3.52}, "of_which_the_images'_correction_in_r²SCAN_eV": 0.32, "a_lower_form_one_hop_away": {"hop": "the vacancy moves", "barrier_in_r²SCAN_eV": 0.56, "formation_energy_eV": {"r²SCAN": 1.3, "HSE06": 1.04, "DD-PBE0": 1.62, "HISS": 1.82}}}, {"charge": "+1", "starting_structures": "8, of which 6 gave electrons to the conduction band", "trapped_electrons": {"of_the_highest_filled_level": "In with 4 O has 20% (and gains 0.35 e), In with 5 O has 9% (and gains 0.17 e)", "closest_of_those_metals": "In–In at 3.69 Å, against 3.71 in the perfect film"}, "film's_change": {"furthest_move": "O by 1.20 Å", "move_over_0.5_Å": "4 O and 1 In", "bonds_broken": "5 In–O", "bonds_made": "5 In–O"}, "trapped_electrons'_Kohn–Sham_level_eV": {"r²SCAN": -0.26, "HSE06": -0.65, "DD-PBE0": -1.24, "HISS": -1.13, "HSE06, relaxed": -0.56}, "formation_energy_eV": {"r²SCAN": 4.02, "HSE06": 3.83, "DD-PBE0": 4.13, "HISS": 4.51, "HSE06, relaxed": 3.75}, "of_which_the_images'_correction_in_r²SCAN_eV": 0.1}, {"charge": "0", "starting_structures": "35", "trapped_electrons": {"of_the_highest_filled_level": "In with 3 O has 20% (and gains 0.66 e), In with 5 O has 11% (and gains 0.37 e)", "closest_of_those_metals": "In–In at 2.87 Å, against 3.71 in the perfect film"}, "film's_change": {"furthest_move": "O by 1.07 Å", "move_over_0.5_Å": "13 O and 5 In", "bonds_broken": "11 In–O", "bonds_made": "7 In–O"}, "atoms_within_3.5_Å_xyz": "In -0.64 0.01 -1.48; In -1.29 -0.06 1.31; In 1.98 -0.98 0.31; O 2.23 1.04 -0.24; In 0.89 2.26 0.74; O 0.67 -1.48 1.96; O -2.17 -1.98 0.68; O 0.77 0.53 -2.89; O -0.25 2.87 -0.96; O -0.79 2.16 2.04; O 0.65 -3.00 -0.27; O -3.03 0.56 0.26; O 1.63 1.28 2.55; O -1.48 -1.88 -2.48", "trapped_electrons'_Kohn–Sham_level_eV": {"r²SCAN": -0.51, "HSE06": -1.03, "DD-PBE0": -1.63, "HISS": -1.54, "HSE06, relaxed": -1.17}, "formation_energy_eV": {"r²SCAN": 3.7, "HSE06": 3.17, "DD-PBE0": 3.2, "HISS": 3.34, "HSE06, relaxed": 3.15}}], "level_(+2/0)_from_the_conduction_edge_eV": {"r²SCAN": 0.36, "HSE06": 0.25, "DD-PBE0": -0.03, "HISS": -0.09}, "that_level_with_the_lower_forms_one_hop_away_eV": {"r²SCAN": 1.2, "HSE06": 1.07, "DD-PBE0": 0.79, "HISS": 0.76}, "stable_charge_at_the_conduction_edge,_before_any_hop": {"r²SCAN": "+2", "HSE06": "+2", "DD-PBE0": "0", "HISS": "0"}, "those_methods_agree_on_it": false, "levels_with_every_charge_at_the_chosen_site_eV": {"(+2/+1)": {"r²SCAN": 1.04, "HSE06": 1.16, "DD-PBE0": 0.88, "HISS": 0.99}, "(+1/0)": {"r²SCAN": -0.32, "HSE06": -0.66, "DD-PBE0": -0.93, "HISS": -1.17, "HSE06, relaxed": -0.61}}, "correlation_energy_U_there,_the_second_electron's_level_less_the_first's_eV": {"r²SCAN": -1.36, "HSE06": -1.82, "DD-PBE0": -1.81, "HISS": -2.16}, "notes": ["At charge +2, relaxing in HSE06 led to another structure, with a move of 1.0 Å, so that has no value.", "At charge +2, the film doesn't go back once the defect is undone, but in r²SCAN stays 0.21 eV over where it began.", "At charge +1, in r²SCAN and relaxed HSE06, the highest filled level lies over the conduction edge or within 0.6 eV of it, so in a larger cell the band may take its electrons.", "In DD-PBE0 and HISS, the other charge is the stable one after that hop."], "note_on_the_runs": "A run of rough relaxations has up to four, with the time of all and the steps of the longest.", "run_times": ["rough r²SCAN relaxations of a search, in our DFT code, 41 runs (179 to 180 atoms): 85 to 971 s each on 8 vCPUs (AMD EPYC, Intel Xeon).", "relaxations with a learned potential, and not DFT, 2 runs (179 atoms): 6 to 12 s each on one shared H100.", "r²SCAN relaxation and single point, in our DFT code, 4 runs (179 to 180 atoms): 198 to 548 s each on 8 vCPUs (AMD EPYC, Intel Xeon).", "single points in HSE06, DD-PBE0, HISS, with the search for lower states, in our DFT code, 3 runs (179 to 180 atoms): 37 to 40 s each on one H200.", "HSE06 relaxation and single point, in our DFT code, 3 runs (179 to 180 atoms): 22 to 30 s each on one H200.", "rough r²SCAN relaxations of a search, in our DFT code, 5 runs (179 atoms): 176 to 573 s each on 4 vCPUs (AMD EPYC, Intel Xeon).", "single points in HSE06, DD-PBE0, HISS, with the search for lower states, in our DFT code (179 atoms): 2,302 s on 16 vCPUs (AMD EPYC).", "HSE06 relaxation and single point, in our DFT code (179 atoms): 3,297 s on 16 vCPUs (Intel Xeon).", "the molecule O₂ in each method, in our DFT code (2 atoms): 53 s on one H200.", "r²SCAN force constants by finite differences, in our DFT code (180 atoms): 213 s on 8 vCPUs (AMD EPYC).", "rough r²SCAN relaxations of a search, in our DFT code (180 atoms): 16 s on one H200.", "r²SCAN relaxation and single point, in our DFT code (180 atoms): 17 s on one H200.", "single points in r²SCAN, HSE06, DD-PBE0, HISS, with the search for lower states, in our DFT code (180 atoms): 139 s on one H200.", "single points in HSE06, with the search for lower states, in our DFT code (180 atoms): 42 s on one H200."]}